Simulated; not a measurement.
{"formula": "CsGeCl3", "space_group": "R3m", "property": "relaxed structure and ground state", "method": {"name": "BLYP", "program": "dft", "in_general": "The crystal is relaxed with density functional theory in a plane-wave PAW code, using BLYP, a GGA functional, with spin. DFT starts from a learned potential's guess (PET-MAD or PET-OMat) where that lies near the starting structure, and from the starting structure too where the guess goes far. A few collinear magnetic orders are tried wherever a moment survives, and the relaxation keeps the starting symmetry unless such an order lowers it. All this is at 0 K, for perfectly ordered crystals, without zero-point energy, spin–orbit coupling, a Hubbard U or long-range dispersion forces."}, "structure": {"cell": {"a": 7.797, "c": 11.372}, "sites": [["Cs", "3a", 0, 0, 0], ["Ge", "3a", 0, 0, 0.5235], ["Cl", "9b", 0.1544, 0.8456, 0.4161]], "relaxed_in": "BLYP", "starting_structure": "a calculated one from the Materials Project", "before_relaxation": {"space_group": "R3m", "cell": {"a": 7.694, "c": 9.535}, "sites": [["Cs", "3a", 0, 0, 0], ["Ge", "3a", 0, 0, 0.4829], ["Cl", "9b", 0.1506, 0.8494, 0.351]]}}, "values": {"volume_Å3_per_atom": 39.91, "density_g_per_cm3": 2.6, "formation_energy_eV_per_atom": -1.436, "band_gap_eV": 2.85, "least_direct_gap_eV": 2.85, "magnetic_order": "none"}, "notes_on_the_results": {"notes": ["Relaxed CsGeCl₃: space group R3m, 5 atoms in the primitive cell, 39.91 Å³ per atom, 2.60 g/cm³", "Neighbours: Cs has 9 Cl (3 at 3.74 and 6 at 4.01 Å). Ge has 3 Cl at 2.42 Å [GeCl₃ trigonal pyramid]. Cl has 1 Ge at 2.42 Å and 3 Cs (1 at 3.74 and 2 at 4.01 Å).", "DFT ends in this structure from a learned potential's guess, which lay near the starting structure.", "Formation energy: −1.436 eV per atom, from bcc Cs (space group Im-3m), Ge (space group Fd-3m) and Cl₂ molecules.", "Magnetism: no moments survive from a start with parallel spins.", "Band gap (BLYP): 2.85 eV, direct, at the zone-boundary point k = (0, 0, 1.5). Here k is in the reciprocal axes of the conventional cell."]}, "run_times": {"this_calculation": ["BLYP single point (5 atoms, 54 k-points, spin-polarised): 5 s on 4 vCPUs (AMD EPYC).", "BLYP relaxation, 3 runs (5 atoms): from 4 s (50 k-points, 3 steps) to 36 s (54 k-points, 10 steps) on 4 vCPUs, summing to 46 s.", "BLYP single point with band energies, 2 runs (5 atoms, 50 k-points): 3 s (bands at 3 k-points) and 5 s (bands at 60 k-points) on 4 vCPUs (AMD EPYC).", "Together these used 3.9 vCPU-minutes."]}}